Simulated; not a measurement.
{"formula": "Cu2(PO4)F", "space_group": "C2/c", "property": "dielectric response", "method": {"name": "r²SCAN finite displacements for the vibrations and the Born charges, by forces and Berry phases, and HSE06 perturbation theory for the electronic permittivity, at 0 K, in its magnetic order and averaged over that order's domains", "program": "dft", "known_error": "In our tests of this method on magnetic insulators in which HSE06 gave a value, most of them with a U, the electronic permittivity was typically 5% from the measured one (12 crystals, whose mean errors reached 10%), and the static one typically 7% (15, many measured at room temperature, whose mean errors reached 21%)."}, "notes": ["Perturbation theory here doesn't take r²SCAN with spin, so the electronic permittivity is HSE06's, on the same structure.", "The indices and the reflectance, at normal incidence, hold well below the gap and above the vibrations, and the polarisability is by Clausius and Mossotti's relation. A single permittivity is a mean over directions, and the single index and the reflectance follow from the mean electronic permittivity. The principal indices are listed lowest first, and the birefringence is their spread.", "Tensors have x along a and y in the plane of a and b, and a Born tensor is that of the atom at its site's listed position, with a row for each direction of the field. An element's sites are numbered in the structure's order.", "The listed frequencies are harmonic, at Γ and transverse, with each degenerate set given once. Stability away from Γ wasn't calculated.", "The remaining notes are on the crystal's structure and ground state.", "r²SCAN can choose the wrong magnetic order, or give one to a crystal that really has none."], "caution": "Some of these results are doubtful; see the notes after them.", "values": {"static_permittivity": null, "electronic_permittivity": 3.21, "ionic_permittivity": null, "refractive_index": 1.79, "principal_refractive_indices": [1.781, 1.789, 1.808], "birefringence": 0.027, "reflectance_below_the_gap": 0.081, "electronic_polarisability_Å3_per_formula_unit": 8.73, "static_permittivity_tensor": null, "electronic_permittivity_tensor": [[3.18, 0, -0.01], [0, 3.27, 0], [-0.01, 0, 3.19]], "born_charges_e": [{"site": "Cu1", "mean": 2.32, "tensor": [[2.32, 0.17, 0.03], [0.15, 2.23, 0.08], [0.15, 0.18, 2.42]]}, {"site": "Cu2", "mean": 2.27, "tensor": [[2.1, -0.26, -0.11], [-0.15, 2.6, 0.14], [-0.08, 0.18, 2.12]]}, {"site": "P", "mean": 4.02, "tensor": [[4.34, -0.13, 0.16], [0.06, 3.9, -0.36], [0.16, 0.4, 3.82]]}, {"site": "O1", "mean": -1.83, "tensor": [[-1.41, 0.13, -0.71], [0.27, -1.46, 0], [-0.7, -0.12, -2.63]]}, {"site": "O2", "mean": -1.91, "tensor": [[-1.71, 0.45, 0.5], [0.37, -2.56, -0.29], [0.47, -0.32, -1.46]]}, {"site": "O3", "mean": -1.82, "tensor": [[-1.15, 0.31, -0.06], [0.28, -2.62, -0.7], [0, -0.34, -1.69]]}, {"site": "O4", "mean": -1.84, "tensor": [[-2.83, -0.32, -0.12], [-0.31, -1.07, -0.14], [-0.1, -0.31, -1.62]]}, {"site": "F", "mean": -1.21, "tensor": [[-1.67, -0.23, 0.3], [-0.38, -1.01, 0.06], [0.09, -0.03, -0.95]]}], "infrared_active_frequencies_cm-1": [41, 71, 89, 96, 111, 124, 137, 149, 161, 170, 185, 186, 200, 203, 226, 234, 249, 261, 269, 277, 296, 315, 322, 397, 400, 401, 411, 451, 461, 480, 505, 540, 563, 575, 591, 608, 639, 949, 950, 995, 997, 1014, 1018, 1066, 1069], "permittivity_that_each_adds": null, "other_optical_frequencies_cm-1": [85, 90, 98, 107, 114, 118, 130, 140, 158, 165, 173, 175, 188, 195, 207, 216, 230, 235, 248, 254, 261, 263, 279, 286, 311, 347, 402, 408, 420, 422, 456, 460, 479, 489, 545, 560, 573, 580, 627, 644, 947, 954, 986, 987, 1033, 1054, 1091, 1133], "highest_polar_longitudinal_frequency_cm-1": 1159}, "structure": {"cell": {"a": 12.71, "b": 6.179, "c": 10.051, "beta": 119.2}, "sites": [["Cu", "8f", 0.0618, 0.2422, 0.0026], ["Cu", "8f", 0.1524, 0.3832, 0.3489], ["P", "8f", 0.1717, 0.1082, 0.8013], ["O", "8f", 0.0769, 0.0738, 0.6349], ["O", "8f", 0.137, 0.3046, 0.8679], ["O", "8f", 0.1824, 0.0853, 0.402], ["O", "8f", 0.2041, 0.3466, 0.1889], ["F", "8f", 0.0256, 0.3794, 0.4042]], "relaxed_in": "r²SCAN", "starting_structure": "a measured one from the Crystallography Open Database"}, "ground_state": {"method": "r²SCAN", "program": "dft", "energy_above_hull_meV_per_atom": 0, "magnetic_order": "antiferromagnetic"}, "notes_on_the_results": {"notes": ["The static permittivity is too unsure to count as a result. A polar vibration, at 41 cm⁻¹, is too near zero to tell whether the crystal would distort, since for such a vibration a real frequency under 60 cm⁻¹ can't be told from an imaginary one. As calculated, the static permittivity would be 14.8 along b, and from 6.72 to 27.8 in the plane of a and c, with a mean of 16.4. The polar vibrations' mean frequency, weighted by what each adds and taken over inverse squares, is only roughly 57 cm⁻¹.", "The lowest optical vibration's kinetic energy is 87% Cu, and the highest one's 60% O and 40% P.", "Where the gap without exact exchange is narrow or closed, as it is here, HSE06's electronic permittivity can be far off.", "The structure's symmetry forbids piezoelectricity.", "For comparison, the crystal was relaxed again and calculated wholly in PBEsol, with a U of 7 eV on Cu. Its volume there is the same. Its gap on the k-mesh is then 2.07 eV. That gives a mean electronic permittivity of 3.99 and a static one of 25.4, with the lowest vibration at 33 cm⁻¹. That relaxation, and any run in PBEsol with phonons or Berry phases, count in this record's times, but not in its values.", "The remaining notes are on the crystal's structure and ground state.", "Without a U, the gap in r²SCAN of a compound with moments on an open d shell can be several times too narrow."]}, "run_times": {"this_property": ["r²SCAN finite-difference Γ-point phonons with their ground state (64 atoms, 45 k-points, spin-polarised): 3.6 h on 16 vCPUs (AMD EPYC).", "r²SCAN single point with Berry-phase polarisation, 97 runs (64 atoms, 96 k-points, spin-polarised): 2.9 to 5.7 min each on 16 vCPUs (AMD EPYC), summing to 6.8 h.", "HSE06 single point (64 atoms, 18 k-points, spin-polarised): 5.2 min on 16 vCPUs (AMD EPYC).", "HSE06 DFPT permittivity and Born charges with their ground state (64 atoms, 18 k-points, further k-points of its own for the field's response, spin-polarised): 60 min on 32 vCPUs (AMD EPYC).", "PBEsol+U single point, 3 runs (64 atoms, spin-polarised): from 31 s (18 k-points) to 60 s (60 k-points) on 16 vCPUs (AMD EPYC), summing to 2.1 min.", "PBEsol+U search for the lowest filling of the orbitals (64 atoms, 6 k-points, spin-polarised, light settings): 2.0 min on 16 vCPUs (AMD EPYC).", "PBEsol+U relaxation (64 atoms, 18 k-points, spin-polarised, 7 steps): 63 s on 16 vCPUs (AMD EPYC).", "PBEsol+U single point with band energies, 2 runs (64 atoms, 60 k-points, spin-polarised): 2.3 min (bands at 61 k-points) and 2.7 min (bands at 82 k-points) on 16 vCPUs (AMD EPYC).", "PBEsol+U DFPT Γ-point phonons, permittivity and Born charges with their ground state (64 atoms, 30 k-points, further k-points of its own for the field's response, spin-polarised): 43 min on 16 vCPUs (AMD EPYC).", "Together these used 215 vCPU-hours."]}}